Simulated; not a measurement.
{"formula": "CoMnO3", "space_group": "R-3", "property": "Bader charges", "method": {"name": "r²SCAN+U (U = 2.3 eV on Co and 1.7 eV on Mn), with Bader's analysis of the density", "program": "our DFT code", "known_error": "In our tests on over 100 crystals, our DFT code's and VASP's mean charges of an element differed by 0.01 e in the median, and by about 0.3 e at most, in perchlorates, where our DFT code's match a calculation with all the electrons."}, "notes": ["A Bader charge is not an oxidation state: in a salt it's usually smaller, and in an alloy it also counts how the atoms share the space.", "Our own script averages the atoms' charges, and gives any maximum of the density on a bond between two like atoms of a non-metal or metalloid to those atoms.", "The remaining notes are on the crystal's structure and ground state.", "In our tests on oxides, the gap in r²SCAN with a U missed measured ones by 0.5 eV on average, and was about as often too wide as too narrow.", "r²SCAN+U can choose the wrong magnetic order, or give one to a crystal that really has none."], "values": {"mean_charges_e": {"Co": 1.44, "Mn": 2.0, "O": -1.15}, "mean_basin_volumes_Å3": {"Co": 8.9, "Mn": 6.7, "O": 11.0}}, "structure": {"cell": {"a": 4.942, "c": 13.745}, "sites": [["Co", "6c", 0, 0, 0.139], ["Mn", "6c", 0, 0, 0.3421], ["O", "18f", 0.0167, 0.3729, 0.9229]], "relaxed_in": "r²SCAN+U (U = 2.3 eV on Co and 1.7 eV on Mn)", "starting_structure": "a calculated one from the Materials Project"}, "ground_state": {"method": "r²SCAN+U", "program": "our DFT code", "energy_above_hull_meV_per_atom": 0, "magnetic_order": "ferrimagnetic"}, "run_times": {"this_property": ["Our DFT code, r²SCAN+U single point with Bader charges (10 atoms, 432 k-points, spin-polarised): 60 s on 4 vCPUs (AMD EPYC)."]}}